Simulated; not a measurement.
{"material": "R-3m PtCoO₂(11-20) on Ccce AuSn₄(010)", "family": "joints between two conductors", "design": {"substrate": "AuSn4", "film": "PtCoO2", "fit": 1}, "method": "One abrupt interface between two stoichiometric slabs in vacuum, at 0 K, with the film strained to the substrate. Indices are on the axes of each space group's standard setting. Each crystal was relaxed beforehand in r²SCAN+rVV10 in VASP. The learned potential PET-MAD ranked its faces and endings, and with D3 chose the arrangement, and but for magnetic metals and some other magnets set the film's thinning and inner displacements and each slab's far face, which DFT holds as they are. r²SCAN+rVV10 in our DFT code (PAW, 480 eV, dipole correction) relaxed up to 6 Å on each side of the interface, and the same atoms of each slab alone, for up to three pairs of endings. The values are those of the pair with the highest work of separation less the cost of its two cuts, which is the potential's less what the bare slabs gain in DFT.", "check_against_measurements": {"summary": "The works were compared with published values for 30 pairs. The 6 pairs of solid elements, whose values rest on estimated surface energies, were 0.27 J/m² off (root mean square), but the 24 of a metal on a carbide, nitride or boride, mostly measured as liquid drops and then raised by 28% (the median by which the solid metals' calculated surface energies exceed their liquids' measured surface tensions), were 1.3 J/m² too high on average, and their differences hardly beat predicting none (1.15 against 1.26 J/m²). The work functions of 41 faces, nearly all of elements, were 0.31 eV off, and 0.11 eV too low on average. Works between other compounds, and the distance, are unchecked. About a fifth of the library was added after this comparison: most of its magnets, ordered alloys and semimetals, every crystal of over 24 atoms, and those with Pr, Nd or a noble gas.", "properties": {"work of separation": {"bar": "missed, with an error in a change of 1.18 J/m², against a bar of 0.45 and 1.44 for predicting no change", "least_change_taken_as_resolved": "1.45 J/m²"}, "contact potential": {"bar": "missed, with an error in a change of 0.41 eV, against a bar of 0.30 and 0.82 for predicting no change", "least_change_taken_as_resolved": "0.45 eV"}}}, "warnings": ["Nothing tests how far the two crystals would react in time, or whether this interface could be grown. Other faces, endings or oxygen contents can give very different values."], "caution": "Some of these results are doubtful; see the notes after them.", "substrate": {"formula": "AuSn4", "space_group": "Ccce", "lattice_lengths_A": [6.533, 11.803, 6.516], "face": "(010)", "cells_in_the_ending": 1, "outer_planes_before_relaxing": "Au, Sn₄ at 1.5 Å (the cut goes through a plane of Au₂, and leaves it partly filled, with Au)", "on_the_relaxed_bare_face": "each element's outermost atom lies at a depth of 0.0 Å for Au and 0.4 Å for Sn", "bare_work_function_eV": 4.33}, "film": {"formula": "PtCoO2", "space_group": "R-3m", "lattice_lengths_A": [2.815, 2.815, 17.819], "face": "(11-20)", "cells_in_the_ending": 1, "outer_planes_before_relaxing": "PtCoO₂, PtCoO₂ at 1.4 Å, PtCoO₂ at 2.8 Å", "on_the_relaxed_bare_face": "each element's outermost atom lies at a depth of 0.0 Å for O, 0.1 Å for Co and 0.2 Å for Pt", "note": "The lattice lengths are the unstrained crystal's, and the bare levels the strained film's.", "bare_work_function_eV": 4.82}, "fit": "3 cells of PtCoO₂(11-20) on 2 of AuSn₄(010), with [2-201] along [100], in 85.1 Å² and 148 atoms; the film is strained by +1.7% and −3.7% in the plane and +0.8% along its normal", "values": {"work_of_separation_J_per_m2": 1.79, "shortest_distance_across_A": 2.17, "contact_potential_eV": 0.49}, "standard_errors": {}, "definitions": {"work_of_separation_J_per_m2": "The energy to part the interface into two relaxed slabs, with the film still strained.", "shortest_distance_across_A": "The shortest distance between an atom of the substrate and one of the film.", "contact_potential_eV": "The film's work function less the substrate's, on the bare faces that join."}, "search": ["the learned potential PET-MAD, with D3's dispersion, relaxed 32 placings, and has a work of separation of 1.87 J/m² for this one", "AuSn₄ ends, before relaxing and in one cell of its face, in Au, Sn₄ at 1.5 Å (the cut goes through a plane of Au₂, and leaves it partly filled, with Au)", "PtCoO₂ ends, before relaxing and in one cell of its face, in PtCoO₂, PtCoO₂ at 1.4 Å, PtCoO₂ at 2.8 Å"], "other_endings": [], "bonding": "shortest distance across 2.17 Å (O–Sn, the film's atom first); contacts within 1.17 times their covalent radii and 0.7 Å of both atoms' shortest: O–Sn 4.7 per nm² at 2.17–2.31 Å, Co–Sn 5.9 per nm² at 2.57–2.79 Å, Co–Au 2.3 per nm² at 2.60–2.85 Å, Pt–Sn 9.4 per nm² at 2.68–3.05 Å, Pt–Au 3.5 per nm² at 2.75–2.89 Å", "structure": {"cell_A": [[0.0, 6.533, 0.0], [-13.031, 0.0, 0.0], [0.0, 0.0, 35.84]], "symbols": "Au Sn Sn Sn Sn Sn Sn Sn Sn Au Au Sn Sn Sn Sn Sn Sn Sn Sn Au Au Sn Sn Sn Sn Sn Sn Sn Sn Au Au Sn Sn Sn Sn Sn Sn Sn Sn Au Co Pt O O Co Pt O O Co Pt O O Co Pt O O Co Pt O O Co Pt O O Co Pt O O Co Pt O O Co Pt O O Co Pt O O Co Pt O O Co Pt O O Co Pt O O Co Pt O O Co Pt O O Co Pt O O Co Pt O O Co Pt O O Co Pt O O Co Pt O O Co Pt O O Co Pt O O Co Pt O O Co Pt O O Co Pt O O Co Pt O O Co Pt O O", "substrate_atoms": 40, "positions_from_the_learned_potential_A": [[-6.52, 6.52, 6.57], [-1.82, 4.67, 7.02], [-4.71, 1.85, 7.01], [-1.86, 1.82, 6.96], [-4.66, 4.7, 6.95], [-1.07, 5.46, 9.82], [-5.44, 1.08, 9.82], [-2.18, 2.19, 9.85], [-4.34, 4.35, 9.85], [-6.52, 3.27, 11.37], [-3.26, 0.0, 11.37], [-1.36, 1.43, 13.11], [-5.28, 5.31, 12.99], [-1.92, 4.7, 13.15], [-4.53, 1.97, 13.14], [-0.39, 1.63, 16.25], [-4.95, 4.65, 16.14], [-0.98, 5.01, 16.59], [-4.59, 1.11, 16.62], [-2.83, 2.97, 15.28], [-0.0, 6.52, 6.57], [-8.33, 4.67, 7.02], [-11.22, 1.85, 7.01], [-8.38, 1.82, 6.96], [-11.18, 4.7, 6.95], [-7.59, 5.46, 9.82], [-11.96, 1.08, 9.82], [-8.7, 2.19, 9.85], [-10.85, 4.35, 9.85], [0.0, 3.27, 11.37], [-9.77, 0.0, 11.37], [-7.52, 0.9, 12.88], [-12.04, 5.69, 12.89], [-8.67, 4.3, 12.86], [-10.88, 2.23, 12.92], [-7.13, 2.38, 15.35], [-11.4, 4.21, 15.37], [-8.21, 5.36, 15.67], [-10.43, 0.75, 15.54], [-9.37, 2.99, 16.76], [-7.01, 5.38, 29.23], [-2.67, 6.46, 29.09], [-1.71, 1.63, 29.27], [-3.62, 4.77, 29.27], [-4.83, 4.28, 27.94], [-4.84, 1.02, 27.9], [-12.53, 0.54, 27.89], [-5.83, 5.85, 27.89], [-7.01, 5.37, 26.47], [-2.66, 6.46, 26.41], [-1.64, 1.63, 26.47], [-3.68, 4.76, 26.46], [-4.83, 4.28, 25.07], [-4.83, 1.02, 25.04], [-12.5, 0.54, 25.06], [-5.85, 5.85, 25.06], [-7.01, 5.37, 23.65], [-2.66, 6.46, 23.66], [-1.64, 1.62, 23.65], [-3.68, 4.77, 23.65], [-4.84, 4.29, 22.23], [-4.84, 1.02, 22.25], [-12.5, 0.54, 22.24], [-5.86, 5.85, 22.24], [-7.0, 5.37, 20.81], [-2.66, 6.46, 20.88], [-1.64, 1.63, 20.84], [-3.68, 4.77, 20.83], [-4.83, 4.28, 19.38], [-4.83, 1.03, 19.46], [-12.5, 0.55, 19.4], [-5.83, 5.85, 19.41], [-6.99, 5.4, 17.93], [-2.66, 6.47, 18.09], [-1.62, 1.64, 18.01], [-3.69, 4.77, 17.98], [-2.66, 3.2, 29.23], [-11.35, 4.29, 29.09], [-10.4, 5.98, 29.27], [-12.3, 2.59, 29.27], [-0.49, 2.11, 27.94], [-0.49, 5.37, 27.9], [-8.19, 4.89, 27.89], [-1.48, 3.68, 27.89], [-2.66, 3.2, 26.47], [-11.35, 4.28, 26.41], [-10.33, 5.98, 26.47], [-12.37, 2.59, 26.46], [-0.49, 2.11, 25.07], [-0.49, 5.37, 25.04], [-8.16, 4.9, 25.06], [-1.51, 3.68, 25.06], [-2.66, 3.2, 23.65], [-11.35, 4.29, 23.66], [-10.33, 5.98, 23.65], [-12.37, 2.6, 23.65], [-0.49, 2.11, 22.24], [-0.49, 5.37, 22.25], [-8.15, 4.9, 22.23], [-1.51, 3.68, 22.24], [-2.66, 3.2, 20.82], [-11.34, 4.29, 20.86], [-10.33, 5.98, 20.82], [-12.36, 2.59, 20.84], [-0.48, 2.12, 19.41], [-0.48, 5.38, 19.46], [-8.16, 4.9, 19.39], [-1.51, 3.68, 19.42], [-2.62, 3.23, 17.91], [-11.4, 4.36, 18.07], [-10.34, 6.02, 17.99], [-12.39, 2.62, 18.0], [-11.35, 1.02, 29.23], [-7.01, 2.11, 29.09], [-6.06, 3.8, 29.27], [-7.96, 0.41, 29.27], [-9.18, 6.46, 27.94], [-9.18, 3.2, 27.9], [-3.84, 2.71, 27.89], [-10.17, 1.5, 27.89], [-11.35, 1.02, 26.47], [-7.0, 2.11, 26.41], [-5.99, 3.81, 26.47], [-8.02, 0.41, 26.46], [-9.18, 6.46, 25.07], [-9.18, 3.2, 25.04], [-3.82, 2.72, 25.06], [-10.2, 1.5, 25.06], [-11.35, 1.02, 23.65], [-7.01, 2.11, 23.66], [-5.99, 3.8, 23.65], [-8.03, 0.42, 23.65], [-9.17, 6.46, 22.23], [-9.17, 3.2, 22.25], [-3.82, 2.72, 22.24], [-10.19, 1.5, 22.24], [-11.34, 1.02, 20.82], [-7.0, 2.11, 20.85], [-5.98, 3.8, 20.82], [-8.02, 0.41, 20.82], [-9.17, 6.47, 19.37], [-9.16, 3.2, 19.49], [-3.8, 2.72, 19.4], [-10.17, 1.51, 19.44], [-11.3, 1.08, 17.94], [-6.96, 2.07, 18.02], [-5.96, 3.82, 17.95], [-7.99, 0.4, 18.01]], "relaxed_positions_A": [[-6.52, 6.52, 6.57], [-1.82, 4.67, 7.02], [-4.71, 1.85, 7.01], [-1.86, 1.82, 6.96], [-4.66, 4.7, 6.95], [-1.07, 5.46, 9.82], [-5.44, 1.08, 9.82], [-2.18, 2.19, 9.85], [-4.34, 4.35, 9.85], [-6.52, 3.27, 11.37], [-3.26, 0.0, 11.37], [-1.33, 1.38, 13.06], [-5.26, 5.3, 12.98], [-1.96, 4.65, 13.19], [-4.51, 1.97, 13.12], [-0.36, 1.72, 16.21], [-5.03, 4.65, 16.12], [-0.96, 5.06, 16.6], [-4.65, 1.09, 16.68], [-2.92, 2.95, 15.33], [-0.0, 6.52, 6.57], [-8.33, 4.67, 7.02], [-11.22, 1.85, 7.01], [-8.38, 1.82, 6.96], [-11.18, 4.7, 6.95], [-7.59, 5.46, 9.82], [-11.96, 1.08, 9.82], [-8.7, 2.19, 9.85], [-10.85, 4.35, 9.85], [0.0, 3.27, 11.37], [-9.77, 0.0, 11.37], [-7.48, 0.91, 12.84], [-12.08, 5.65, 12.85], [-8.69, 4.29, 12.84], [-10.88, 2.2, 12.9], [-7.14, 2.39, 15.33], [-11.43, 4.17, 15.33], [-8.26, 5.27, 15.67], [-10.44, 0.72, 15.52], [-9.42, 2.94, 16.77], [-7.0, 5.39, 29.24], [-2.66, 6.48, 29.11], [-1.71, 1.64, 29.28], [-3.61, 4.78, 29.28], [-4.83, 4.3, 27.95], [-4.83, 1.03, 27.91], [-12.53, 0.55, 27.9], [-5.82, 5.87, 27.9], [-7.0, 5.39, 26.48], [-2.65, 6.48, 26.42], [-1.64, 1.64, 26.48], [-3.68, 4.78, 26.48], [-4.83, 4.3, 25.08], [-4.83, 1.03, 25.05], [-12.5, 0.55, 25.07], [-5.85, 5.87, 25.07], [-7.0, 5.39, 23.67], [-2.66, 6.48, 23.67], [-1.64, 1.63, 23.67], [-3.68, 4.79, 23.67], [-4.83, 4.3, 22.24], [-4.84, 1.03, 22.26], [-12.5, 0.55, 22.25], [-5.85, 5.87, 22.25], [-7.0, 5.39, 20.81], [-2.65, 6.48, 20.89], [-1.64, 1.64, 20.85], [-3.67, 4.78, 20.84], [-4.81, 4.3, 19.39], [-4.82, 1.04, 19.48], [-12.49, 0.57, 19.4], [-5.83, 5.87, 19.42], [-6.97, 5.43, 17.91], [-2.66, 6.5, 18.09], [-1.6, 1.66, 17.99], [-3.68, 4.79, 17.99], [-2.66, 3.21, 29.24], [-11.35, 4.3, 29.11], [-10.4, 5.99, 29.28], [-12.3, 2.6, 29.28], [-0.49, 2.12, 27.95], [-0.49, 5.39, 27.91], [-8.18, 4.91, 27.9], [-1.48, 3.69, 27.9], [-2.66, 3.21, 26.48], [-11.34, 4.3, 26.42], [-10.33, 6.0, 26.48], [-12.36, 2.6, 26.48], [-0.49, 2.12, 25.08], [-0.48, 5.39, 25.05], [-8.15, 4.91, 25.07], [-1.51, 3.69, 25.07], [-2.66, 3.21, 23.67], [-11.34, 4.3, 23.67], [-10.32, 5.99, 23.67], [-12.37, 2.61, 23.67], [-0.48, 2.12, 22.25], [-0.48, 5.39, 22.26], [-8.15, 4.91, 22.24], [-1.5, 3.69, 22.25], [-2.66, 3.21, 20.83], [-11.34, 4.31, 20.87], [-10.32, 6.0, 20.82], [-12.36, 2.61, 20.85], [-0.47, 2.14, 19.41], [-0.48, 5.41, 19.48], [-8.14, 4.91, 19.39], [-1.5, 3.71, 19.44], [-2.59, 3.27, 17.89], [-11.4, 4.4, 18.08], [-10.32, 6.05, 17.96], [-12.37, 2.65, 18.03], [-11.35, 1.03, 29.24], [-7.01, 2.12, 29.11], [-6.05, 3.82, 29.28], [-7.95, 0.43, 29.28], [-9.17, 6.47, 27.95], [-9.17, 3.21, 27.91], [-3.84, 2.73, 27.9], [-10.16, 1.51, 27.9], [-11.34, 1.03, 26.48], [-7.0, 2.12, 26.42], [-5.98, 3.82, 26.48], [-8.02, 0.42, 26.48], [-9.17, 6.48, 25.08], [-9.17, 3.21, 25.05], [-3.81, 2.73, 25.07], [-10.19, 1.51, 25.07], [-11.35, 1.03, 23.67], [-7.0, 2.12, 23.67], [-5.98, 3.81, 23.67], [-8.02, 0.43, 23.67], [-9.17, 6.48, 22.24], [-9.17, 3.21, 22.26], [-3.81, 2.73, 22.25], [-10.19, 1.51, 22.25], [-11.34, 1.03, 20.82], [-7.0, 2.12, 20.86], [-5.98, 3.82, 20.83], [-8.01, 0.42, 20.83], [-9.16, 6.48, 19.36], [-9.16, 3.22, 19.5], [-3.79, 2.73, 19.41], [-10.17, 1.53, 19.45], [-11.27, 1.12, 17.93], [-6.97, 2.09, 18.04], [-5.95, 3.82, 17.98], [-7.99, 0.42, 17.99]], "largest_force_eV_per_A": 0.031}, "notes_on_the_results": {"warnings": ["The joined cell has rearranged, moving an atom of Au in AuSn₄ by 2.0 Å, and another search could end elsewhere."]}, "run_times": ["structure search with the learned potential PET-MAD and D3 (148 atoms): 377 s on 16 vCPUs (AMD EPYC).", "r²SCAN+rVV10 relaxation of a slab in our DFT code, 3 runs (40 to 148 atoms): 85 to 934 s each on 16 vCPUs (Intel Xeon).", "r²SCAN+rVV10 single point of a slab in our DFT code (148 atoms): 329 s on 60 vCPUs (Intel Xeon).", "r²SCAN+rVV10 single point of a slab in our DFT code, 2 runs (40 to 108 atoms): 108 to 230 s each on 16 vCPUs (Intel Xeon)."]}